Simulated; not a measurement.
{"formula": "Sr6Sb2AsSe", "space_group": "P2_1/c", "property": "magnetic ground state among collinear orders", "method": {"name": "r²SCAN+rVV10", "program": "dft", "known_error": "On metals with no moment on V to Ni or in an f shell in our tests, it told rightly whether a magnet has a net moment or is an antiferromagnet in 4 of 7, gave moments to 7 of 18 that have no magnetic order, and made weak magnets' moments several times too large. Its competing phases and elements may have used any of our builds. Put on one zero, their energies agreed within 0.13 meV per atom in nine of ten, but about one magnetic run in fifty ended in another state."}, "notes": ["The moments are spins alone, and a site's is that within a sphere whose radius is about 0.4 of its atom's shortest bond.", "A label such as Sr1 counts that element's sites, in the structure's order.", "The values with spin–orbit coupling rest on a further run, with no atom moved and the spins started along c. All the others leave it out.", "The polarisation is averaged over about 0.1 eV."], "caution": "Some of these results are doubtful; see the notes after them.", "values": {"magnetic_order": "ferromagnetic", "kind_of_order_is_decided_in_this_method": false, "net_moment_μB_per_formula_unit": 0.99, "magnetisation_T": 0.031, "site_moments_μB": {"Sr1": 0.03}, "spin_polarisation_at_fermi_level_percent": 95, "with_spin_orbit": {"net_spin_moment_μB_per_formula_unit": 0.97}, "without_it_on_the_same_k_points": {"net_spin_moment_μB_per_formula_unit": 0.97}, "list_of_orders": [{"order": "parallel spins", "energy_meV_per_magnetic_atom": 0}, {"order": "no moments", "energy_meV_per_magnetic_atom": 18.7}]}, "structure": {"cell": {"a": 7.658, "b": 8.63, "c": 13.465, "beta": 124.36}, "sites": [["Sr", "4e", 0.108, 0.0544, 0.248], ["Sr", "4e", 0.2408, 0.6924, 0.066], ["Sr", "4e", 0.3883, 0.184, 0.0669], ["Sb", "4e", 0.2895, 0.0967, 0.748], ["As", "2a", 0, 0, 0], ["Se", "2d", 0.5, 0, 0.5]], "relaxed_in": "r²SCAN+rVV10", "starting_structure": "a calculated one from the Alexandria database"}, "ground_state": {"method": "r²SCAN+rVV10", "program": "dft", "energy_above_hull_meV_per_atom": 112}, "notes_on_the_results": {"notes": ["A rougher run with slight opposed spins ended close enough in energy to parallel spins that those may not be the lowest, so the kind of order isn't decided.", "By their coarse meshes of k-points, the list's energies can be several meV off.", "DFT often gives a metal weak moments that the real one lacks, so this one's may not be real.", "This is the lowest state found from ten collinear starts. The list's distances and energies, per Sr, are from rougher runs with fewer k-points, on the structure relaxed from parallel spins. With the two compared states relaxed and with the full k-points, the best other state lies 18.7 meV per Sr higher. Most of the moment lies outside the spheres of the atoms that count as magnetic, so these energies aren't couplings between those atoms' spins. One rougher run, whose opposed spins are slight within the atomic spheres, ended 4.4 meV per Sr above parallel spins, and isn't counted among the other states. So parallel spins may lead by less or not at all.", "It isn't a half-metal: the minority spin has a gap of 1.29 eV, but the Fermi level lies 0.13 eV above it."]}}